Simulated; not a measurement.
{"material": "amorphous SiO₂/largely crystalline HfO₂ with an oxide layer of 75% Ti and 25% Ge", "family": "dipole layers between amorphous silica and largely crystalline hafnia", "design": {"dopant": "Ti", "codopant": "Ge", "share": 25}, "added_cations_1e14_per_cm2": {"Ge": 1.81, "Ti": 5.44}, "method": "Learned potentials made this structure. NEP89 quenched the two films, and PET-MAD relaxed them, and then, with every mass set to 25 u, melted the middle of the stack at 5000 K, held it at 3200 K for 4.5 ps, cooled it to 1400 K in 9 ps and then to 100 K, and relaxed it. r²SCAN at 500 eV (PAW, Γ point, dipole correction) then relaxed it for up to 12 steps, towards 0.12 eV/Å. Atoms tagged 0 stayed where the potentials put them, and those tagged 2 moved as one body. The undoped stacks' and crystalline oxides' values were calculated beforehand in the DFT code, with the same PAW files. A threshold shift is the vacuum step of a blank, which is the same stack with a layer of HfO₂, less this stack's.", "check_against_measurements": "This method missed its check: for six elements, differences between mean shifts were 0.32 V off, where 0.25 was allowed and predicting no change gives 0.44. That supports a large change's direction, and not its size. The other quantities are unchecked. No measured shift was compared for Ge. Measured with Ti alone, in other stacks: about +0.25 V for 1 nm of its oxide (Maeng et al., Applied Physics Letters 96, 082905, 2010).", "limits": "There is no silicon channel, gate metal or fixed charge, and the layer was put at the interface by hand. The potentials have no explicit long-range electrostatics. PET-MAD's energies favour large dipoles more than r²SCAN's do, so it probably exaggerates differences between layers. The slab's free faces can set its gap. The melt's height is fixed by an assumed volume for each oxide, which the added thickness mostly repeats.", "note": "This is one small glass. Its step scatters from glass to glass by 0.6 to 1.2 V, depending on the layer, so only the mean of many is a prediction. A state's shares are as the DFT code divides it among the atoms, and another division would give other shares.", "zero_of_the_shifts": "The blank only adds HfO₂ to HfO₂, which should shift nothing, yet its vacuum step lies 0.26 ± 0.05 V from that of the stack with no layer, for an unknown cause. So the zero of these shifts is unsure by about that much, and those from the blank were mostly more negative than the measured ones. This layer's mean shift is negative from the blank and positive from the stack with no layer, so the calculation doesn't show which way it moves a threshold.", "threshold_shift_of_all_cells_V": {"mean": -0.078, "standard_error": 0.054, "cells": 124, "mean_from_the_stack_with_no_layer": 0.187}, "r2SCAN": {"vacuum_step_hafnia_less_silica_eV": -1.216, "slab_gap_eV": 2.846, "highest_filled_state_shares": {"Si": 0.0, "O": 0.94, "Hf": 0.06, "Ti": 0.0, "Ge": 0.0}, "lowest_empty_state_shares": {"Si": 0.0, "O": 0.19, "Hf": 0.04, "Ti": 0.75, "Ge": 0.02}, "threshold_shift_V": 0.056, "largest_force_left_eV_per_angstrom": 0.089, "dopants": {"Ge": {"effective_coordination_number": 4.45, "oxygen_bond_angstrom": 1.802, "share_of_its_oxygens_on_Si": 0.0, "share_of_its_oxygens_on_Hf": 1.0}, "Ti": {"effective_coordination_number": 4.29, "oxygen_bond_angstrom": 1.862, "share_of_its_oxygens_on_Si": 0.28, "share_of_its_oxygens_on_Hf": 0.68}}, "Si_O_Si_bridges": 43, "oxygens_on_one_Si": 10, "O_O_bonds": 0}, "structure_from_the_learned_potentials": {"cell_angstrom": [10.5, 10.5, 29.0], "elements": "Si Si O O Si O Si O Si Si O O O O O O Si O O Si O O Si O O O O O Si O O O O Si O O Si Si O O Si O Si Si O O Si Si O O O O O O Si O O O O O O O Si O O Si O Si Si O O Si O O O O O O Hf O Hf O O O Hf O O O O O O O Hf O O Hf O O O Hf O Hf Hf Hf Hf O Hf O Hf Hf O Hf O O O O O Hf O O Hf Hf O O Hf Hf O O O O O O O O O Hf Hf O O O Hf O Hf Hf Ti O O O Ti Ti O O O O O O O Ge O Ti Ti Ge O O O O O Ti", "tags": "010100001110000111011110010011111110011000011100010101100011100111101110222111122111211111221222111121221221211221212112212121111211122211211112111111111111111111111111", "positions_angstrom": [[4.026, 0.804, 6.037], [9.324, 3.902, 10.602], [7.85, 9.579, 5.191], [7.98, 6.841, 9.565], [6.425, 9.243, 5.949], [7.815, 1.216, 8.405], [9.622, 6.257, 5.866], [5.628, 2.714, 8.684], [4.527, 7.906, 10.741], [3.065, 3.797, 11.54], [2.066, 2.568, 11.877], [0.784, 2.546, 5.346], [5.471, 4.987, 5.397], [0.204, 5.222, 5.166], [9.85, 6.064, 7.485], [5.413, 7.634, 9.389], [7.059, 2.262, 9.385], [1.979, 9.434, 8.814], [6.724, 6.075, 7.458], [6.489, 6.463, 9.012], [10.442, 4.654, 9.722], [3.443, 3.866, 9.953], [0.952, 1.676, 11.146], [9.876, 7.841, 5.519], [8.093, 5.905, 5.357], [4.9, 9.406, 11.296], [2.8, 4.302, 5.285], [1.184, 4.244, 7.359], [9.032, 6.31, 12.665], [6.902, 1.475, 10.786], [1.58, 6.494, 8.663], [1.687, 1.376, 9.687], [7.23, 2.849, 13.05], [4.726, 4.057, 8.981], [5.752, 5.137, 9.621], [3.598, 0.368, 7.57], [8.024, 10.09, 8.314], [1.654, 7.961, 9.429], [8.918, 9.147, 18.338], [4.524, 2.376, 5.881], [1.084, 0.961, 5.649], [5.212, 10.276, 5.565], [9.383, 9.387, 5.761], [8.98, 7.987, 10.207], [8.465, 0.424, 12.737], [3.767, 9.812, 13.64], [1.238, 4.073, 5.747], [2.177, 0.593, 8.359], [4.113, 4.438, 7.538], [4.482, 3.43, 12.226], [6.049, 7.687, 5.55], [2.93, 7.74, 10.476], [2.629, 0.649, 5.169], [8.318, 9.414, 9.761], [7.222, 1.383, 12.364], [6.734, 9.429, 7.551], [9.28, 9.691, 7.366], [1.032, 0.646, 7.237], [8.039, 3.534, 9.68], [0.534, 0.419, 12.103], [10.205, 9.718, 14.478], [10.432, 10.447, 5.068], [4.257, 4.004, 5.981], [5.823, 0.809, 13.015], [8.954, 4.933, 11.796], [9.981, 0.402, 13.385], [3.465, 8.171, 17.29], [0.467, 5.274, 8.379], [5.158, 9.83, 12.842], [8.909, 7.663, 11.789], [6.354, 8.873, 13.509], [6.55, 6.152, 5.864], [5.456, 9.762, 23.12], [7.922, 8.343, 21.778], [2.906, 9.886, 23.233], [6.631, 6.925, 19.66], [7.309, 2.88, 16.042], [0.199, 1.11, 21.228], [9.972, 2.619, 15.974], [10.429, 9.914, 23.276], [9.758, 1.34, 22.924], [2.566, 4.6, 14.857], [0.236, 8.232, 21.29], [10.11, 1.75, 14.258], [9.525, 4.677, 22.791], [5.156, 6.912, 11.907], [5.585, 5.096, 14.098], [9.12, 3.471, 17.931], [3.888, 6.596, 19.127], [0.236, 4.672, 21.214], [3.017, 6.544, 23.161], [7.946, 4.491, 21.607], [5.722, 1.458, 16.317], [0.521, 3.002, 23.07], [8.391, 6.369, 23.251], [6.677, 9.948, 21.55], [9.049, 6.111, 19.575], [3.032, 7.275, 13.703], [5.362, 4.97, 21.117], [3.356, 8.634, 15.164], [5.486, 1.287, 21.315], [5.077, 8.193, 18.964], [4.161, 8.226, 22.672], [1.851, 2.998, 21.544], [9.857, 6.2, 15.604], [2.674, 8.253, 21.258], [1.562, 9.949, 21.627], [3.836, 9.974, 18.932], [4.213, 1.04, 22.924], [4.626, 1.324, 19.288], [8.852, 7.991, 16.103], [9.583, 8.018, 22.828], [0.331, 6.429, 23.132], [5.212, 8.463, 21.006], [2.751, 4.791, 21.317], [6.544, 9.892, 19.496], [5.738, 1.73, 23.932], [4.524, 4.712, 19.254], [1.362, 7.096, 15.639], [8.608, 2.949, 23.632], [6.887, 6.318, 21.734], [10.37, 4.768, 19.14], [7.996, 0.859, 22.202], [8.759, 1.176, 19.552], [4.28, 4.927, 22.826], [8.105, 7.27, 18.301], [1.393, 2.739, 16.422], [3.754, 2.977, 19.838], [3.223, 4.706, 17.496], [3.437, 3.004, 22.995], [0.963, 8.338, 17.938], [4.021, 1.912, 17.375], [0.867, 2.882, 19.485], [5.509, 6.756, 23.108], [2.691, 1.135, 21.403], [1.644, 6.453, 21.563], [6.723, 8.906, 15.604], [1.381, 10.456, 19.329], [5.969, 4.282, 23.612], [5.166, 7.514, 15.151], [2.118, 6.533, 17.654], [5.092, 10.071, 15.869], [10.322, 9.438, 16.491], [6.798, 2.796, 22.693], [7.847, 0.176, 18.37], [7.826, 6.469, 13.762], [1.406, 6.088, 19.479], [6.393, 8.111, 17.428], [0.05, 1.289, 19.192], [3.022, 3.383, 16.184], [4.608, 2.658, 15.063], [2.347, 5.119, 12.123], [10.046, 2.507, 11.015], [8.049, 5.753, 16.867], [6.152, 4.304, 18.26], [1.951, 10.009, 16.302], [10.438, 6.318, 13.543], [2.317, 9.558, 18.005], [0.077, 8.018, 9.933], [5.556, 3.405, 13.632], [5.908, 6.791, 13.558], [7.572, 4.094, 17.277], [10.066, 0.812, 17.316], [6.342, 1.521, 18.268], [0.306, 5.563, 17.304], [9.631, 4.331, 15.17], [7.533, 0.113, 16.407], [1.948, 5.913, 13.741]]}, "structure_after_r2SCAN": {"cell_angstrom": [10.5, 10.5, 29.0], "elements": "Si Si O O Si O Si O Si Si O O O O O O Si O O Si O O Si O O O O O Si O O O O Si O O Si Si O O Si O Si Si O O Si Si O O O O O O Si O O O O O O O Si O O Si O Si Si O O Si O O O O O O Hf O Hf O O O Hf O O O O O O O Hf O O Hf O O O Hf O Hf Hf Hf Hf O Hf O Hf Hf O Hf O O O O O Hf O O Hf Hf O O Hf Hf O O O O O O O O O Hf Hf O O O Hf O Hf Hf Ti O O O Ti Ti O O O O O O O Ge O Ti Ti Ge O O O O O Ti", "tags": "010100001110000111011110010011111110011000011100010101100011100111101110222111122111211111221222111121221221211221212112212121111211122211211112111111111111111111111111", "positions_angstrom": [[4.026, 0.804, 6.037], [9.314, 3.886, 10.577], [7.85, 9.579, 5.191], [7.957, 6.856, 9.548], [6.425, 9.243, 5.949], [7.815, 1.216, 8.405], [9.622, 6.257, 5.866], [5.628, 2.714, 8.684], [4.487, 7.887, 10.708], [3.069, 3.79, 11.566], [2.095, 2.534, 11.891], [0.784, 2.546, 5.346], [5.471, 4.987, 5.397], [0.204, 5.222, 5.166], [9.85, 6.064, 7.485], [5.374, 7.611, 9.362], [7.041, 2.246, 9.375], [1.959, 9.438, 8.815], [6.724, 6.075, 7.458], [6.472, 6.456, 9.002], [10.435, 4.653, 9.717], [3.462, 3.856, 9.98], [0.964, 1.672, 11.147], [9.876, 7.841, 5.519], [8.093, 5.905, 5.357], [4.9, 9.38, 11.247], [2.8, 4.302, 5.285], [1.184, 4.244, 7.359], [8.926, 6.286, 12.596], [6.806, 1.456, 10.759], [1.568, 6.5, 8.66], [1.686, 1.383, 9.681], [7.189, 2.828, 13.007], [4.725, 4.051, 8.984], [5.757, 5.128, 9.624], [3.598, 0.368, 7.57], [8.024, 10.09, 8.314], [1.626, 7.966, 9.423], [8.682, 9.048, 18.261], [4.524, 2.376, 5.881], [1.084, 0.961, 5.649], [5.212, 10.276, 5.565], [9.383, 9.387, 5.761], [8.955, 7.995, 10.191], [8.414, 0.392, 12.624], [3.709, 9.791, 13.553], [1.238, 4.073, 5.747], [2.177, 0.593, 8.359], [4.113, 4.438, 7.538], [4.479, 3.472, 12.296], [6.049, 7.687, 5.55], [2.891, 7.747, 10.476], [2.629, 0.649, 5.169], [8.308, 9.429, 9.764], [7.165, 1.367, 12.325], [6.734, 9.429, 7.551], [9.28, 9.691, 7.366], [1.032, 0.646, 7.237], [8.042, 3.494, 9.663], [0.517, 0.395, 12.066], [10.074, 9.625, 14.369], [10.432, 10.447, 5.068], [4.257, 4.004, 5.981], [5.8, 0.762, 13.02], [8.847, 4.928, 11.722], [9.91, 0.342, 13.296], [3.248, 8.019, 17.201], [0.467, 5.274, 8.379], [5.12, 9.796, 12.796], [8.844, 7.668, 11.772], [6.281, 8.812, 13.478], [6.55, 6.152, 5.864], [5.182, 9.6, 23.025], [7.648, 8.181, 21.682], [2.632, 9.724, 23.138], [6.38, 6.788, 19.559], [6.872, 2.888, 15.826], [-0.069, 0.957, 21.133], [9.846, 2.546, 15.906], [10.155, 9.752, 23.181], [9.484, 1.177, 22.828], [2.448, 4.565, 14.788], [-0.043, 8.063, 21.195], [10.016, 1.659, 14.209], [9.251, 4.515, 22.695], [5.053, 6.866, 11.882], [5.512, 5.062, 14.2], [8.81, 3.339, 17.756], [3.623, 6.463, 19.065], [-0.039, 4.494, 21.115], [2.743, 6.381, 23.066], [7.672, 4.329, 21.511], [5.465, 1.348, 16.227], [0.247, 2.84, 22.975], [8.117, 6.207, 23.156], [6.403, 9.785, 21.455], [8.778, 5.962, 19.505], [2.866, 7.282, 13.702], [5.098, 4.813, 21.024], [3.285, 8.65, 15.102], [5.212, 1.125, 21.219], [4.834, 8.04, 18.869], [3.887, 8.063, 22.576], [1.577, 2.836, 21.449], [9.622, 6.069, 15.499], [2.4, 8.091, 21.162], [1.288, 9.787, 21.532], [3.599, 9.836, 18.852], [3.939, 0.877, 22.829], [4.38, 1.195, 19.188], [8.658, 7.914, 16.016], [9.309, 7.856, 22.733], [0.057, 6.267, 23.037], [4.946, 8.303, 20.913], [2.477, 4.629, 21.222], [6.275, 9.767, 19.412], [5.464, 1.568, 23.837], [4.274, 4.581, 19.153], [1.099, 6.862, 15.569], [8.334, 2.787, 23.537], [6.613, 6.156, 21.639], [10.077, 4.613, 19.049], [7.722, 0.697, 22.107], [8.516, 1.071, 19.433], [4.006, 4.764, 22.73], [7.881, 7.153, 18.234], [1.238, 2.676, 16.303], [3.513, 2.837, 19.745], [3.018, 4.591, 17.405], [3.163, 2.841, 22.9], [0.73, 8.198, 17.814], [3.787, 1.797, 17.284], [0.6, 2.724, 19.354], [5.235, 6.593, 23.013], [2.417, 0.972, 21.308], [1.37, 6.291, 21.468], [6.627, 8.81, 15.557], [1.142, 10.278, 19.246], [5.695, 4.12, 23.517], [5.054, 7.456, 15.078], [1.858, 6.365, 17.553], [4.915, 9.944, 15.825], [10.14, 9.356, 16.372], [6.524, 2.634, 22.597], [7.581, 0.056, 18.297], [7.732, 6.414, 13.711], [1.129, 5.915, 19.379], [6.192, 8.019, 17.358], [-0.181, 1.118, 19.098], [2.874, 3.304, 16.052], [4.369, 2.536, 14.952], [2.293, 5.101, 12.103], [10.07, 2.529, 11.039], [7.781, 5.674, 16.762], [5.912, 4.182, 18.175], [1.776, 9.888, 16.217], [10.309, 6.244, 13.476], [2.099, 9.392, 17.925], [0.053, 8.014, 9.939], [5.551, 3.371, 13.715], [5.803, 6.712, 13.524], [7.281, 4.011, 17.112], [9.931, 0.714, 17.206], [6.1, 1.402, 18.174], [0.03, 5.4, 17.23], [9.388, 4.211, 15.056], [7.35, 0.062, 16.321], [1.801, 5.897, 13.711]]}, "run_times": ["melt and quench of 2 cells with the learned potential PET-MAD, 64 runs (168 atoms): 2,078 to 5,121 s each on 4 vCPUs (AMD EPYC, Intel Xeon).", "r²SCAN relaxation, 128 runs (168 atoms): 101 to 669 s each on 16 vCPUs (AMD EPYC, Intel Xeon).", "HSE06 single point, 4 runs (168 atoms): 376 to 597 s each on 16 vCPUs (AMD EPYC)."]}